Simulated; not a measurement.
{"formula": "Li4TaNb3O12", "space_group": "R3", "property": "point defect", "of": {"defect": "Li vacancy", "site": ["Li", "3a", 0, 0, 0.248]}, "method": {"name": "HSE06 supercell at one k-point, with the atoms relaxed from where r²SCAN left them after a search in PBEsol, and corrected for its size, with r²SCAN's changes of energy in a larger supercell of 220 atoms", "program": "VASP 6.6.1, with our DFT code for the band gap and the permittivities, and pydefect 0.10.1 for the correction", "known_error": "This sort of defect wasn't checked systematically, but donors' levels deeper than 0.1 eV were 0.3 eV from measured ones on average, and anion vacancies' 0.5 eV; those tests had no larger supercell and no relaxation in the hybrid."}, "notes": ["An element's sites are numbered in the order in which the structure lists them.", "In such a compound of Nb and Ta, HSE06's gap may be too wide as well as too narrow, and the levels' depths err with it.", "The remaining notes are on the crystal's structure and ground state.", "In a wide-gap oxide of Ti, V, Nb, Ta, Mo or W, the gap in r²SCAN is typically 0 to 15% below the measured edge of absorption, by our tests."], "caution": "Some of these results are doubtful; see the notes after them.", "values": {"host_band_gap_eV": 5.11, "stable_charges": null, "transition_levels": [{"charges": "+2/-1", "above_valence_band_eV": null, "below_conduction_band_eV": null}]}, "structure": {"cell": {"a": 5.137, "c": 27.725}, "sites": [["Li", "3a", 0, 0, 0], ["Li", "3a", 0, 0, 0.248], ["Li", "3a", 0, 0, 0.4984], ["Li", "3a", 0, 0, 0.7486], ["Ta", "3a", 0, 0, 0.3573], ["Nb", "3a", 0, 0, 0.1076], ["Nb", "3a", 0, 0, 0.6077], ["Nb", "3a", 0, 0, 0.8577], ["O", "9b", 0.0099, 0.3783, 0.4732], ["O", "9b", 0.0105, 0.6318, 0.723], ["O", "9b", 0.0101, 0.6316, 0.2232], ["O", "9b", 0.0108, 0.3799, 0.9732]], "relaxed_in": "r²SCAN", "starting_structure": "an ordered model of a disordered alloy, made by putting other elements into a structure from the Materials Project or the Crystallography Open Database and relaxing it with the learned potential PET-OMat"}, "ground_state": {"method": "r²SCAN", "program": "our DFT code", "energy_above_hull_meV_per_atom": 1, "magnetic_order": "none"}, "notes_on_the_results": {"notes": ["Charges from +3 to −1 were calculated, in a supercell of 80 atoms whose images lie 10.3 Å apart. There, at one mean-value k-point, away from Γ, VASP relaxed 41 defect structures with PBEsol, and then, with r²SCAN, the best at each charge that the defect held. A relaxation stops, often at its first step in the second functional, once it is predicted to gain under 4 meV more in the first or 8 meV in the second, and that gain is counted. One that runs out of steps may have up to 50 meV left. The size correction (after Kumagai and Oba) uses a static permittivity of 26 to 41 by axis. Each of three sites of Li had its own search through the charges. The numbers here are for the site Li2, on which the defect costs least in r²SCAN, to within 0.1 eV, in mid-gap. Of the four sites that Li has, only three were calculated.", "VASP then relaxed the perfect cell and five of the defect's structures in HSE06, on the same lattice. The perfect cell's atoms moved by up to 0.02 Å, which gained 0.14 eV, and the defect's structures were given the same moves beforehand. The valence-band top is the perfect cell's highest level, moved by r²SCAN's step from its k-point to the true top. The gap of 5.11 eV is HSE06's by our DFT code on r²SCAN's structure, plus the 0.08 eV by which relaxing widened it at the cell's k-point. These values leave out spin–orbit coupling, which narrows the ground state's gap by 0.05 eV.", "The study in r²SCAN has these doubts. The closed shell at a charge of +1 came out unstable beside a stable open one, from whose structure it wasn't started. So a lower form or spin of it may have been missed, and its energy and levels aren't settled. The hybrid started only from its structures, so a level beside a charge of +1 isn't settled here either.", "With r²SCAN, VASP also relaxed the states that are stable or nearly so in a larger supercell, of 220 atoms whose images lie 13.6 Å apart, and corrected them likewise. That changed their energies by −0.09 eV at +2, −0.01 eV at +1, 0.00 eV at 0 and −0.02 eV at −1. HSE06 wasn't run in that cell, and its energies at those charges are given the same changes.", "As the Fermi level rises through the gap, the defect's charge seems to go from +2 to −1. (+2/−1) isn't settled, and came out 1.08 eV above the valence-band top and 4.04 eV below the conduction-band bottom. It takes more than one electron at once (negative U), and there the charge +1 lies 0.21 eV higher and 0 lies 0.17 eV higher.", "Counting from the valence-band top, the study from r²SCAN's energies, in HSE06's gap of 5.03 eV on r²SCAN's structure, has (+2/−1) at 0.97 eV. Not all of that study's levels are settled.", "At a charge of −1, its 6 nearest O (at first 2.05 to 2.27 Å away) move about 0.1 Å outwards. At a charge of +2, with one unpaired electron and 91% of the atoms' spin on two O, its 6 nearest O (at first 2.05 to 2.27 Å away) move by up to 0.2 Å outwards and 0.4 Å inwards.", "At a charge of +3 the run of a structure that isn't among the stable ones in r²SCAN didn't finish soundly, and is left out.", "The defect's own relaxation in HSE06 gained 0.04 eV at +2, 0.04 eV at +1, 0.03 eV at 0 and 0.00 eV at −1.", "The following capture's numbers are only for information, and aren't settled, since one of its two states isn't counted as stable. At a charge of 0 the defect can capture an electron from the conduction-band bottom, which frees 4.21 eV. The atoms then move, by 3.1 amu^½ Å in mass-weighted distance, and give 1.58 eV to phonons, so the emission peaks at 2.63 eV. Of that relaxation, 0.37 eV is the correction for the cell's size, mostly for the ions' polarisation beyond it. The motion and its forces are only those within the cell. By the forces that set off that motion, the phonons' mean energy is 57 meV, and so the Huang–Rhys factor is 28. That makes the band 0.71 eV wide at half its height in the cold, and 0.79 eV at 300 K. The two states' parabolas cross 1.1 eV up, which is the classical barrier to capture without light. Any error in HSE06's gap passes into these energies. This capture is at the level (0/−1), 0.91 eV above the valence-band top and 4.21 eV below the conduction-band bottom. That isn't among the levels above, since the state at a charge of 0 misses being stable by 0.17 eV where it comes nearest. In that state, with one unpaired electron and 71% of the atoms' spin on one O, its 6 nearest O (at first 2.05 to 2.27 Å away) move about 0.1 Å outwards.", "The levels on the other sites are only for information, and are from r²SCAN's energies in the first supercell, counted from HSE06's valence-band top. On Li1 it costs 0.02 eV more in mid-gap, and has (+2/−1) at 0.94 eV. On Li3 it costs 0.04 eV more in mid-gap, and has (+2/−1) at 1.01 eV."]}, "run_times": {"this_property": ["Our DFT code, r²SCAN single point (20 atoms, 49 k-points): 5 s on 4 vCPUs (AMD EPYC 9R45).", "Our DFT code, HSE06 single point with band energies (20 atoms, 32 k-points, bands at 6 k-points): 65 s on 16 vCPUs (AMD EPYC).", "Our DFT code, r²SCAN single point with band energies (20 atoms, 108 k-points, bands at 4 k-points): 17 s on 4 vCPUs (AMD EPYC).", "Our DFT code, r²SCAN DFPT Γ-point phonons, permittivity and Born charges with their ground state (20 atoms, 49 k-points, further k-points of its own for the field's response): 37 s on 16 vCPUs (AMD EPYC).", "pydefect, finite-size charge corrections, 76 runs: 2 to 5 s each on 4 vCPUs, summing to 2.9 min.", "Its runs, timed or not, include those on the perfect crystal, and the semilocal search for the defect's structures."]}}